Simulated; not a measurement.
{"formula": "Mg2TaN3", "space_group": "C2/m", "property": "point defect", "of": {"defect": "Mg vacancy", "site": ["Mg", "2d", 0, 0.5, 0.5]}, "method": {"name": "r²SCAN supercell at one k-point, searched from several starting structures in PBEsol, corrected for its size, and set against HSE06's band edges", "program": "VASP 6.6.1, with our DFT code for the band edges and the permittivity, and pydefect 0.10.1 for the correction", "known_error": "This sort of defect wasn't checked systematically, but donors' levels deeper than 0.1 eV were 0.4 eV from measured ones on average, and anion vacancies' 0.6 eV; formation energies were 0.5 eV off for Schottky and Frenkel pairs, nearly all in halides, and a like calculation of neutral oxygen vacancies was 0.8 eV off."}, "notes": ["At a charge of 0 or above, the vacancy's holes can bond the anions around it in many ways. So further starting structures brought those anions together, or moved one towards the empty site. The most promising new structures, if any, were also relaxed in r²SCAN, and count where it finds them clearly lower. A still lower one isn't ruled out.", "N₂ is taken as no richer than at 1000 K and 1 bar, and all else is at 0 K.", "Only the nearest neighbours are listed, so longer bonds may be left out.", "The remaining notes are on the crystal's structure and ground state.", "The gap in r²SCAN is typically 20 to 30% too narrow, by our tests."], "structure": {"cell": {"a": 5.35, "b": 9.251, "c": 5.351, "beta": 109.64}, "sites": [["Mg", "2a", 0, 0, 0], ["Mg", "2d", 0, 0.5, 0.5], ["Mg", "4g", 0, 0.3372, 0], ["Ta", "4h", 0, 0.168, 0.5], ["N", "4i", 0.2308, 0, 0.7377], ["N", "8j", 0.2479, 0.1743, 0.2672]], "relaxed_in": "r²SCAN", "starting_structure": "a guess, made by putting other elements into another crystal's structure, and relaxing or resizing it with learned potentials"}, "values": {"host_band_gap_eV": 2.13, "stable_charges": [4, -2], "transition_levels": [{"charges": "+4/-2", "above_valence_band_eV": 0.49, "below_conduction_band_eV": 1.64}], "formation_energy_with_fermi_level_at_valence_band_top_eV": {"+4": 2.14, "+3": 3.06, "-2": 5.09}, "formation_energy_with_fermi_level_in_mid_gap_eV": 2.96, "growth_for_these_energies": {"favours_the_defect": "most", "chemical_potentials_from_elements_at_0_K_eV": {"Mg": -1.45}, "in_equilibrium_with": ["N₂ gas at 1000 K and 1 bar", "solid MgTa₂N₃ from the Materials Project"]}, "opposite_growth": {"chemical_potentials_from_elements_at_0_K_eV": {"Mg": 0.0}, "in_equilibrium_with": ["elemental Mg"], "adds_to_formation_energy_eV": 1.45}, "capture_of_a_carrier": {"charge_before": 4, "captures": "electron", "zero_phonon_line_eV": 1.21, "relaxation_energy_eV": 0.85, "mean_phonon_energy_meV": 90, "huang_rhys_factor": 9.4, "classical_barrier_to_nonradiative_capture_eV": 0.04, "emission_peak_if_radiative_eV": null, "emission_width_at_300_K_eV": null}}, "ground_state": {"method": "r²SCAN", "program": "our DFT code", "energy_above_hull_meV_per_atom": 0, "magnetic_order": "none"}, "notes_on_the_results": {"notes": ["Charges from +4 to −2 were calculated, in a supercell of 96 atoms whose images lie 10.7 Å apart. There, at one mean-value k-point, away from Γ, VASP relaxed 34 defect structures with PBEsol, and then, with r²SCAN, the best at each charge that the defect held. A relaxation stops, often at its first step in the second functional, once it is predicted to gain under 4 meV more in the first or 8 meV in the second, and that gain is counted. One that runs out of steps may have up to 50 meV left. The size correction (after Kumagai and Oba) uses a static permittivity of 22 to 81 by axis. Of three sites it is on the one that is lowest at a charge of −2, by 0.11 and 0.19 eV in PBEsol. Its other charges were started only there, and on another site its levels may differ.", "Aligned by the mean electrostatic potential, HSE06's valence-band top lies 0.52 eV below r²SCAN's, and its conduction-band bottom 0.08 eV above r²SCAN's, whose gap is 1.54 eV with the supercell's settings. These values leave out spin–orbit coupling, which narrows the ground state's gap by 0.03 eV. Unless it is said below, a deep level stays put while those edges move, so its depth changes by that edge's shift.", "The level (+4/−2) takes more than one electron at once (negative U), and there the charge +3 lies 0.43 eV higher, +2 lies 1.29 eV higher, +1 lies 1.70 eV higher, 0 lies 0.97 eV higher by a hydrogen-like estimate and −1 lies 0.48 eV higher by a hydrogen-like estimate.", "At a charge of −2, its 6 nearest N (at first 2.21 Å away) move about 0.1 Å outwards. At a charge of +4, one N atom nearby moves 1.9 Å towards the site, and then has 2 N at 1.32 to 1.35 Å.", "At a charge of +4 the defect can capture an electron from the conduction-band bottom, which frees 1.21 eV. The atoms then move, by 1.5 amu^½ Å in mass-weighted distance, and give 0.85 eV to phonons, so the emission peaks at 0.36 eV. Of that relaxation, 0.32 eV is the correction for the cell's size, mostly for the ions' polarisation beyond it. The motion and its forces are only those within the cell. By the forces that set off that motion, the phonons' mean energy is 90 meV, and so the Huang–Rhys factor is 9.4. That makes the band 0.65 eV wide at half its height in the cold, and 0.67 eV at 300 K. The two states' parabolas cross 0.04 eV up, which is the classical barrier to capture without light. Any error in HSE06's gap passes into these energies. This capture is at the level (+4/+3), 0.92 eV above the valence-band top and 1.21 eV below the conduction-band bottom. That isn't among the levels above, since the state at a charge of +3 misses being stable by 0.43 eV where it comes nearest. In that state, with one unpaired electron and 54% of the atoms' spin on one N, one N atom nearby moves 1.8 Å towards the site, and then has 2 N at 1.44 Å. Stiff modes rule the phonons' mean energy, so the Huang–Rhys factor is a lower bound. By these energies so much of what the capture frees goes to phonons that it would hardly give light, so its peak and width are only for information. In our tests in GaN, this method's emission peaks were 0.15 to 0.9 eV too low.", "With the Fermi level at the valence-band top, the formation energy is 4.41 eV at a charge of +2 and 5.31 eV at +1. By these runs those charges are never stable."]}, "run_times": {"this_property": ["Our DFT code, r²SCAN single point (12 atoms, 84 k-points): 6 s on 4 vCPUs (AMD EPYC).", "Our DFT code, HSE06 single point with band energies (12 atoms, 84 k-points, bands at 2 k-points): 51 s on 16 vCPUs (AMD EPYC).", "Our DFT code, r²SCAN single point with band energies (12 atoms, 180 k-points, bands at 4 k-points): 6 s on 4 vCPUs (AMD EPYC).", "Our DFT code, r²SCAN DFPT Γ-point phonons, permittivity and Born charges with their ground state (12 atoms, 5×5×5 k-mesh, further k-points of its own for the field's response): 26 s on 16 vCPUs (AMD EPYC).", "pydefect, finite-size charge corrections, 37 runs: 2 to 5 s each on 4 vCPUs, summing to 94 s.", "Its runs, timed or not, include those on the perfect crystal, and any on an element, but not those behind its hull of competing phases."]}}